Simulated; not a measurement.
{"material": "La₀.₅Bi₀.₅AlO₃/K₀.₅Ag₀.₅Ta₀.₂₅Nb₀.₇₅O₃ on LaAl₀.₇₅Lu₀.₂₅O₃(001)", "family": "junctions of perovskite oxides", "design": {"substrate": "LaAl0.75Lu0.25O3", "face": "001", "first": "La0.5Bi0.5AlO3", "second": "K0.5Ag0.5Ta0.25Nb0.75O3"}, "junction": "La₀.₅Bi₀.₅AlO₃/K₀.₅Ag₀.₅Ta₀.₂₅Nb₀.₇₅O₃ on LaAl₀.₇₅Lu₀.₂₅O₃(001)", "structure": "perovskite", "substrate": "LaAl₀.₇₅Lu₀.₂₅O₃", "face": "(001)", "method": {"program": "dft", "version": "0.2.0 for most permittivities and relaxations of superlattices", "settings": "PAW at 520 eV. Each layer is relaxed in r²SCAN as a strained bulk crystal. Its band edges are those of a dielectric-dependent hybrid, which is PBE0 with its share of exact exchange set once to the inverse of the layer's electronic permittivity in r²SCAN. r²SCAN adds the shifts from a finer k-mesh and from spin–orbit coupling. The potentials at the atoms of an r²SCAN superlattice line up the two layers, whose middles are held while the interfaces relax, and the barriers are the mean of its two interfaces'."}, "check_against_measurements": {"summary": "The barrier for holes was compared with five measured junctions (Schafranek et al., 2011; Treske et al., 2015; Baniecki et al., 2017; Kim et al., 2019; Hoffmann et al., 2026), which are too few for a verdict. Two of the five are photoemission values that their authors think 0.3 and 0.4 eV too small, and two more junctions were left out since laboratories disagree. Its mean error was 0.58 eV in a value, more than the measured values' mean size of 0.34 eV, and 0.43 eV in a change between two junctions, which beats predicting no change (0.73 eV) only through one of the five. Two barriers calculated as 1.1 eV were measured as 0.16 and 0.30 eV, and one calculated as −0.54 eV as 0.15 eV. HSE06, which hadn't been chosen beforehand, did better on the same five, with 0.37 eV in a value and 0.16 eV in a change. The barrier for electrons did worse than predicting no change, with a mean error of 1.2 eV on six junctions, whose values were derived from valence offsets and gaps, or from tunnelling fits that their authors call underestimates (Kim et al., 2017 and 2019; Cho et al., 2021). Alloys and the gaps are unchecked.", "properties": {"barrier for holes": {"bar": "missed, with too few cases, an error in a change of 0.43 eV, against a bar of 0.35 and 0.73 for predicting no change, and an error in a value of 0.58 eV, against a bar of 0.17", "least_change_taken_as_resolved": "0.75 eV"}}, "failed": {"barrier for electrons": "an error in a change of 0.83 eV, against a bar of 0.13 and 0.27 for predicting no change"}}, "warnings": "An alloy is one small ordered cell, the interfaces are undoped, and the atoms don't vibrate. Whether a layer could be grown, or would relax its strain, separate or take another structure, is untested. Each bulk layer keeps a centre of inversion, so a ferroelectric is calculated unpolarised. The superlattice's free planes can polarise. In five junctions with a titanate, barring their moves in the plane changed the r²SCAN line-up by up to 0.05 eV. Relaxed in the DFT code's r²SCAN, eleven alloys' lattice constants lay from 0.1% below to 0.8% above the interpolated ones, so an alloy's strains can be out by that much. Two B cations in equal amounts are in rock-salt order, whose gap may be far from a random alloy's. The layers share an AO plane at one interface and a BO₂ plane at the other, and the barriers are the mean of the two. Those planes leave no charge even where the cations' valences differ, so any electron gas is left out.", "definitions": "The barrier for electrons is the second layer's conduction edge less the first's, and that for holes is the first's valence edge less the second's. Of the four methods, the last is the result, and the only one that the check against measurements speaks of. The substrate only sets the lattice in the plane. Strain is positive under tension, against a lattice that in an alloy is interpolated linearly between calculated ones.", "barriers_from_the_first_layer_into_the_second_eV": {"r²SCAN": {"electrons": -2.301, "holes": -0.135}, "HSE06": {"electrons": -2.213, "holes": 0.029}, "dielectric-dependent hybrid": {"electrons": -2.282, "holes": -0.242}, "that hybrid with spin–orbit coupling": {"electrons": -1.618, "holes": -0.308}}, "calculated_alignment": "straddling (type I)", "layers": [{"material": "La₀.₅Bi₀.₅AlO₃", "is_an_ordered_model_of_an_alloy": true, "strains_along_the_cell_vectors_in_the_plane_percent": [2.71, 2.71], "principal_strains_in_the_plane_percent": [2.71, 2.71], "strain_along_the_growth_percent": -1.67, "mean_bonds_A": {"Al–O": 1.927}, "mean_B_O_B_angles_degrees": {"in the plane": 168.3, "across the plane": 170.2}, "electronic_permittivity_r2scan": 4.93, "share_of_exact_exchange": 0.203, "orbitals_of_the_edges_r2scan": {"valence": {"O 2p": 0.949, "La 5d": 0.015, "La 4f": 0.008, "Bi 6s": 0.019}, "conduction": {"O 2s": 0.118, "O 2p": 0.078, "Al 3p": 0.024, "La 5s": 0.01, "La 6s": 0.036, "La 5d": 0.024, "La 4f": 0.03, "Bi 6s": 0.019, "Bi 6p": 0.659}}, "gap_eV": {"r²SCAN": 4.147, "HSE06": 4.893, "dielectric-dependent hybrid": 5.235, "that hybrid with spin–orbit coupling": 4.585}, "structure_before_relaxing_A": {"symbols": ["O", "O", "O", "O", "O", "O", "O", "O", "O", "O", "O", "O", "Al", "Al", "Al", "Al", "La", "Bi", "La", "Bi"], "cell": [[5.501, 0.0, 0.0], [0.0, 5.501, 0.0], [0.0, 0.0, 7.45456]], "positions": [[1.237725, 1.512775, -0.186352], [3.988225, 1.237725, 0.186352], [1.512775, 4.263275, -0.186352], [4.263275, 3.988225, 0.186352], [0.275067, 0.0, 1.86364], [2.475433, 2.7505, 1.86364], [1.512775, 1.237725, 3.913632], [4.263275, 1.512775, 3.540927], [1.237725, 3.988225, 3.913632], [3.988225, 4.263275, 3.540927], [-0.275067, 0.0, 5.59092], [3.025567, 2.7505, 5.59092], [0.0, 0.0, 0.0], [2.7505, 2.7505, 0.0], [0.0, 0.0, 3.72728], [2.7505, 2.7505, 3.72728], [2.7505, 0.0, 1.86364], [0.0, 2.7505, 1.86364], [2.7505, 0.0, 5.59092], [0.0, 2.7505, 5.59092]]}, "structure_after_relaxing_A": {"symbols": ["O", "O", "O", "O", "O", "O", "O", "O", "O", "O", "O", "O", "Al", "Al", "Al", "Al", "La", "Bi", "La", "Bi"], "cell": [[5.501, 0.0, 0.0], [0.0, 5.501, 0.0], [0.0, 3.4e-05, 7.448444]], "positions": [[1.394649, 1.361379, 7.250833], [4.106339, 1.36139, 0.197581], [1.394661, 4.139644, 7.250863], [4.106351, 4.139655, 0.197612], [0.252346, 8e-06, 1.862111], [2.681334, 2.750508, 1.862111], [1.394661, 1.361407, 3.921803], [4.106351, 1.361362, 3.52661], [1.394649, 4.139672, 3.921834], [4.106339, 4.139627, 3.526641], [5.248654, 2.5e-05, 5.586333], [2.819666, 2.750525, 5.586333], [0.0, -0.0, 0.0], [2.7505, 2.7505, -0.0], [0.0, 1.7e-05, 3.724222], [2.7505, 2.750517, 3.724222], [2.665682, 8e-06, 1.862111], [-0.404943, 2.750508, 1.862111], [2.835318, 2.5e-05, 5.586333], [0.404943, 2.750525, 5.586333]]}}, {"material": "K₀.₅Ag₀.₅Ta₀.₂₅Nb₀.₇₅O₃", "is_an_ordered_model_of_an_alloy": true, "strains_along_the_cell_vectors_in_the_plane_percent": [-1.8, -1.8], "principal_strains_in_the_plane_percent": [-1.8, -1.8], "strain_along_the_growth_percent": 1.12, "mean_bonds_A": {"Ta–O": 1.978, "Nb–O": 1.98}, "mean_B_O_B_angles_degrees": {"in the plane": 164.5, "across the plane": 168.5}, "electronic_permittivity_r2scan": 6.07, "share_of_exact_exchange": 0.165, "orbitals_of_the_edges_r2scan": {"valence": {"O 2p": 0.47, "Ag 4d": 0.529}, "conduction": {"Nb 4d": 0.984, "Ag 4d": 0.009}}, "gap_eV": {"r²SCAN": 1.711, "HSE06": 2.709, "dielectric-dependent hybrid": 2.712, "that hybrid with spin–orbit coupling": 2.659}, "structure_before_relaxing_A": {"symbols": ["O", "O", "O", "O", "O", "O", "O", "O", "O", "O", "O", "O", "Ta", "Nb", "Nb", "Nb", "K", "Ag", "K", "Ag"], "cell": [[5.501, 0.0, 0.0], [0.0, 5.501, 0.0], [0.0, 0.0, 8.008952]], "positions": [[1.237725, 1.512775, -0.200235], [3.988225, 1.237725, 0.200235], [1.512775, 4.263275, -0.200235], [4.263275, 3.988225, 0.200235], [0.275035, 0.0, 2.002238], [2.475465, 2.7505, 2.002238], [1.237725, 1.512775, 4.204711], [3.988225, 1.237725, 3.804242], [1.512775, 4.263275, 4.204711], [4.263275, 3.988225, 3.804242], [-0.275035, 0.0, 6.006714], [3.025535, 2.7505, 6.006714], [0.0, 0.0, 0.0], [2.7505, 2.7505, 0.0], [0.0, 0.0, 4.004476], [2.7505, 2.7505, 4.004476], [2.7505, 0.0, 2.002238], [0.0, 2.7505, 2.002238], [2.7505, 0.0, 6.006714], [0.0, 2.7505, 6.006714]]}, "structure_after_relaxing_A": {"symbols": ["O", "O", "O", "O", "O", "O", "O", "O", "O", "O", "O", "O", "Ta", "Nb", "Nb", "Nb", "K", "Ag", "K", "Ag"], "cell": [[5.501, 0.0, 0.0], [0.0, 5.501, 0.0], [0.000413, -0.001327, 8.010598]], "positions": [[1.222014, 1.52683, 7.79695], [3.969348, 1.220109, 0.000188], [1.532065, 4.279563, 8.01041], [4.279399, 3.972842, 0.213648], [0.103342, 0.17151, 1.998828], [2.57707, 2.647336, 2.004374], [1.21789, 1.531078, 4.219541], [3.968153, 1.215375, 4.004677], [1.53326, 4.284298, 4.00592], [4.283523, 3.968595, 3.791056], [5.398072, -0.172837, 6.011769], [2.924343, 2.852337, 6.006224], [0.0, -0.0, -0.0], [2.7505, 2.7505, -0.0], [0.000207, -0.000664, 4.005299], [2.750707, 2.749836, 4.005299], [2.782434, -0.032472, 2.004676], [0.02417, 2.72896, 2.005177], [2.718979, 0.031144, 6.005921], [-0.023757, 2.770713, 6.005421]]}}], "superlattice": {"thicknesses_A": {"K₀.₅Ag₀.₅Ta₀.₂₅Nb₀.₇₅O₃": 22.0, "La₀.₅Bi₀.₅AlO₃": 24.2}, "atoms_held": [1, 3, 6, 8, 11, 14, 17, 20, 23, 26, 29, 31, 34, 36, 39, 42, 45, 48, 51, 53, 56, 59, 63, 66, 70, 73, 76, 79, 82, 85, 89, 92, 95, 98, 102, 105, 108, 111, 115, 118], "structure_before_relaxing_A": {"symbols": ["O", "O", "O", "O", "O", "O", "O", "O", "O", "O", "O", "O", "O", "O", "O", "O", "O", "O", "O", "O", "O", "O", "O", "O", "O", "O", "O", "O", "O", "O", "O", "O", "O", "Ta", "Ta", "Ta", "Nb", "Nb", "Nb", "Nb", "Nb", "Nb", "Nb", "Nb", "K", "K", "K", "Ag", "Ag", "Ag", "K", "K", "Ag", "Ag", "Ag", "O", "O", "O", "O", "O", "O", "O", "O", "O", "O", "O", "O", "O", "O", "O", "O", "O", "O", "O", "O", "O", "O", "O", "O", "O", "O", "O", "O", "O", "O", "O", "O", "O", "O", "O", "O", "O", "O", "O", "Al", "Al", "Al", "Al", "Al", "Al", "Al", "Al", "Al", "Al", "Al", "Al", "Al", "La", "La", "La", "Bi", "Bi", "Bi", "La", "La", "La", "La", "Bi", "Bi", "Bi"], "cell": [[5.501, 0.0, 0.0], [0.0, 5.501, 0.0], [0.001136, -0.003539, 46.236588]], "positions": [[1.222737, 1.524618, 46.02294], [1.222014, 1.52683, 7.79695], [1.222427, 1.525503, 15.807548], [3.969761, 1.218782, 8.010786], [3.970174, 1.217455, 16.021384], [1.532788, 4.277351, 46.2364], [1.532065, 4.279563, 8.01041], [1.532478, 4.278236, 16.021008], [4.279812, 3.971515, 8.224246], [4.280225, 3.970188, 16.234844], [0.103342, 0.17151, 1.998828], [0.103755, 0.170183, 10.009426], [0.104168, 0.168856, 18.020024], [2.57707, 2.647336, 2.004374], [2.577483, 2.646009, 10.014972], [2.577896, 2.644682, 18.02557], [1.21789, 1.531078, 4.219541], [1.218303, 1.529751, 12.230139], [1.218716, 1.528424, 20.240737], [3.968153, 1.215375, 4.004677], [3.968566, 1.214048, 12.015275], [3.968979, 1.212721, 20.025873], [1.53326, 4.284298, 4.00592], [1.533673, 4.282971, 12.016518], [1.534086, 4.281644, 20.027116], [4.283523, 3.968595, 3.791056], [4.283936, 3.967268, 11.801654], [4.284349, 3.965941, 19.812252], [5.398072, 5.328163, 6.011769], [5.398485, 5.326836, 14.022367], [2.924343, 2.852337, 6.006224], [2.924756, 2.85101, 14.016822], [2.925169, 2.849683, 22.02742], [-0.0, 0.0, 0.0], [0.000413, 5.499673, 8.010598], [0.000826, 5.498346, 16.021196], [2.750913, 2.749173, 8.010598], [2.751326, 2.747846, 16.021196], [0.000207, 5.500336, 4.005299], [0.00062, 5.499009, 12.015897], [0.001033, 5.497682, 20.026495], [2.750707, 2.749836, 4.005299], [2.75112, 2.748509, 12.015897], [2.751533, 2.747182, 20.026495], [2.782434, 5.468528, 2.004676], [2.782847, 5.467201, 10.015274], [2.78326, 5.465874, 18.025872], [0.02417, 2.72896, 2.005177], [0.024583, 2.727633, 10.015775], [0.024996, 2.726306, 18.026373], [2.718979, 0.031144, 6.005921], [2.719392, 0.029817, 14.016519], [5.477243, 2.770713, 6.005421], [5.477656, 2.769386, 14.016019], [5.478069, 2.768059, 22.026617], [1.395785, 1.357704, 23.693644], [1.395785, 1.357738, 31.142088], [1.395785, 1.357772, 38.590532], [4.107475, 1.357749, 24.088836], [4.107475, 1.357783, 31.53728], [4.107475, 1.357817, 38.985724], [4.106339, 1.36139, 0.197581], [1.395797, 4.135969, 23.693674], [1.395797, 4.136003, 31.142118], [1.395797, 4.136037, 38.590562], [4.107487, 4.136014, 24.088867], [4.107487, 4.136048, 31.537311], [4.107487, 4.136082, 38.985755], [4.106351, 4.139655, 0.197612], [0.253482, 5.497367, 25.753366], [0.253482, 5.497401, 33.20181], [0.253482, 5.497435, 40.650254], [2.68247, 2.746867, 25.753366], [2.68247, 2.746901, 33.20181], [2.68247, 2.746935, 40.650254], [1.395797, 1.357766, 27.813058], [1.395797, 1.3578, 35.261502], [1.395797, 1.357834, 42.709946], [4.107487, 1.357721, 27.417865], [4.107487, 1.357755, 34.866309], [4.107487, 1.357789, 42.314753], [1.395785, 4.136031, 27.813089], [1.395785, 4.136065, 35.261533], [1.395785, 4.136099, 42.709977], [4.107475, 4.135986, 27.417896], [4.107475, 4.13602, 34.86634], [4.107475, 4.136054, 42.314784], [5.24979, 5.49735, 22.029144], [5.24979, 5.497384, 29.477588], [5.24979, 5.497418, 36.926032], [5.24979, 5.497452, 44.374476], [2.820802, 2.746884, 29.477588], [2.820802, 2.746918, 36.926032], [2.820802, 2.746952, 44.374476], [0.001136, 5.497359, 23.891255], [0.001136, 5.497393, 31.339699], [0.001136, 5.497427, 38.788143], [2.751636, 2.746859, 23.891255], [2.751636, 2.746893, 31.339699], [2.751636, 2.746927, 38.788143], [2.7505, 2.7505, -0.0], [0.001136, 5.497376, 27.615477], [0.001136, 5.49741, 35.063921], [0.001136, 5.497444, 42.512365], [2.751636, 2.746876, 27.615477], [2.751636, 2.74691, 35.063921], [2.751636, 2.746944, 42.512365], [2.666818, 5.497367, 25.753366], [2.666818, 5.497401, 33.20181], [2.666818, 5.497435, 40.650254], [5.097193, 2.746867, 25.753366], [5.097193, 2.746901, 33.20181], [5.097193, 2.746935, 40.650254], [2.836454, 5.49735, 22.029144], [2.836454, 5.497384, 29.477588], [2.836454, 5.497418, 36.926032], [2.836454, 5.497452, 44.374476], [0.406079, 2.746884, 29.477588], [0.406079, 2.746918, 36.926032], [0.406079, 2.746952, 44.374476]]}, "structure_after_relaxing_A": {"symbols": ["O", "O", "O", "O", "O", "O", "O", "O", "O", "O", "O", "O", "O", "O", "O", "O", "O", "O", "O", "O", "O", "O", "O", "O", "O", "O", "O", "O", "O", "O", "O", "O", "O", "Ta", "Ta", "Ta", "Nb", "Nb", "Nb", "Nb", "Nb", "Nb", "Nb", "Nb", "K", "K", "K", "Ag", "Ag", "Ag", "K", "K", "Ag", "Ag", "Ag", "O", "O", "O", "O", "O", "O", "O", "O", "O", "O", "O", "O", "O", "O", "O", "O", "O", "O", "O", "O", "O", "O", "O", "O", "O", "O", "O", "O", "O", "O", "O", "O", "O", "O", "O", "O", "O", "O", "O", "Al", "Al", "Al", "Al", "Al", "Al", "Al", "Al", "Al", "Al", "Al", "Al", "Al", "La", "La", "La", "Bi", "Bi", "Bi", "La", "La", "La", "La", "Bi", "Bi", "Bi"], "cell": [[5.501, 0.0, 0.0], [0.0, 5.501, 0.0], [0.001136, -0.003539, 46.236588]], "positions": [[1.397742, 1.39597, 46.036662], [1.222014, 1.52683, 7.79695], [1.22694, 1.52118, 15.802334], [3.969761, 1.218782, 8.010786], [3.976173, 1.224989, 16.025759], [1.414877, 4.120849, 46.082782], [1.532065, 4.279563, 8.01041], [1.526233, 4.271991, 16.019115], [4.279812, 3.971515, 8.224246], [4.271037, 3.977843, 16.230868], [0.117448, 0.097417, 2.029598], [0.103755, 0.170183, 10.009426], [0.110369, 0.170689, 18.017096], [2.59305, 2.699028, 1.993784], [2.577483, 2.646009, 10.014972], [2.563174, 2.649479, 18.02741], [1.236601, 1.504547, 4.191247], [1.218303, 1.529751, 12.230139], [1.22166, 1.52443, 20.24638], [3.992244, 1.201381, 3.988634], [3.968566, 1.214048, 12.015275], [3.862278, 1.058914, 20.073034], [1.56742, 4.303679, 4.030178], [1.533673, 4.282971, 12.016518], [1.664745, 4.356252, 20.129909], [4.332311, 3.927279, 3.804313], [4.283936, 3.967268, 11.801654], [4.400033, 3.854211, 19.766608], [5.387333, 5.319827, 6.025344], [5.398485, 5.326836, 14.022367], [2.925324, 2.838122, 6.022649], [2.924756, 2.85101, 14.016822], [2.947448, 2.820072, 21.964026], [-0.051667, -0.001042, 0.139923], [0.000413, 5.499673, 8.010598], [0.006051, 5.494287, 16.012873], [2.750913, 2.749173, 8.010598], [2.758942, 2.744686, 16.006424], [-0.074348, 5.474621, 4.08323], [0.00062, 5.499009, 12.015897], [0.032199, 5.545035, 20.035088], [2.667592, 2.762818, 3.920147], [2.75112, 2.748509, 12.015897], [2.826676, 2.781137, 20.015945], [2.741128, 5.485094, 1.98901], [2.782847, 5.467201, 10.015274], [2.788535, 5.461968, 17.996619], [0.01017, 2.728793, 1.95503], [0.024583, 2.727633, 10.015775], [0.07303, 2.72396, 17.998772], [2.7024, 0.039798, 6.015082], [2.719392, 0.029817, 14.016519], [5.43149, 2.720843, 6.002428], [5.477656, 2.769386, 14.016019], [5.506473, 2.748201, 22.226491], [1.458385, 1.312298, 23.718051], [1.395785, 1.357738, 31.142088], [1.323187, 1.419441, 38.639293], [4.141434, 1.35938, 23.993295], [4.107475, 1.357783, 31.53728], [4.084735, 1.34396, 38.971861], [4.065848, 1.365551, 0.030769], [1.429384, 4.174417, 23.828455], [1.395797, 4.136003, 31.142118], [1.378137, 4.156842, 38.602536], [4.059816, 4.202561, 24.024553], [4.107487, 4.136048, 31.537311], [4.074061, 4.169467, 38.950751], [4.093184, 4.10781, 0.08248], [0.177961, 5.652554, 25.756408], [0.253482, 5.497401, 33.20181], [0.243749, 5.632912, 40.626524], [2.750803, 2.700593, 25.741856], [2.68247, 2.746901, 33.20181], [2.471943, 2.730184, 40.634881], [1.426615, 1.348531, 27.808737], [1.395797, 1.3578, 35.261502], [1.321157, 1.409659, 42.624977], [4.160627, 1.412268, 27.44699], [4.107487, 1.357755, 34.866309], [4.080637, 1.336993, 42.322555], [1.382106, 4.136275, 27.738837], [1.395785, 4.136065, 35.261533], [1.374982, 4.163573, 42.646182], [4.05748, 4.20362, 27.486934], [4.107475, 4.13602, 34.86634], [4.070047, 4.176281, 42.343925], [5.353603, 5.365849, 21.963567], [5.276935, 5.60207, 29.48261], [5.24979, 5.497418, 36.926032], [5.315974, 5.493701, 44.331805], [2.813805, 2.749637, 29.476183], [2.820802, 2.746918, 36.926032], [2.740378, 2.758596, 44.344548], [0.020401, 5.419981, 23.895488], [0.001136, 5.497393, 31.339699], [-0.030929, 5.433716, 38.749981], [2.669557, 2.772161, 23.876894], [2.751636, 2.746893, 31.339699], [2.862216, 2.760016, 38.798124], [2.803193, 2.740062, 0.103748], [-0.014425, 5.426274, 27.625485], [0.001136, 5.49741, 35.063921], [-0.02565, 5.437816, 42.490014], [2.784784, 2.763128, 27.613166], [2.751636, 2.74691, 35.063921], [2.866872, 2.758515, 42.467483], [2.66712, 5.434848, 25.771295], [2.666818, 5.497401, 33.20181], [2.783306, 5.427065, 40.639597], [5.141229, 2.479324, 25.689704], [5.097193, 2.746901, 33.20181], [5.662682, 2.40399, 40.611534], [2.771667, 5.517395, 22.196767], [2.822052, 5.424167, 29.472576], [2.836454, 5.497418, 36.926032], [2.832529, 5.492899, 44.361729], [0.38462, 2.562716, 29.44611], [0.406079, 2.746918, 36.926032], [0.462286, 2.745711, 44.324548]]}}, "run_times": ["r²SCAN relaxation of a strained layer in the DFT code, 4 runs (20 atoms): 30 to 53 s each on 16 vCPUs (AMD EPYC).", "r²SCAN bands and permittivity of a strained layer in the DFT code, 2 runs (20 atoms): 110 to 215 s each on 16 vCPUs (Intel Xeon).", "r²SCAN, HSE06, dielectric-dependent hybrid and spin–orbit levels of a strained layer in the DFT code, 2 runs (20 atoms): 81 to 222 s each on 16 vCPUs (AMD EPYC, Intel Xeon).", "r²SCAN relaxation of the superlattice (120 atoms): 245 s on 16 vCPUs (AMD EPYC)."]}